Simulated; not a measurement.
{"step": "CHNH* → HCN* + H*", "face": "Mo(321)", "about": "Part of a network of reactions for the thermal atomic layer deposition of Mo on itself. The slab was cut from the crystal at rev-vdW-DF2's lattice (a = 3.149 Å), and is 8.2 Å thick, with its lowest 45% of atoms held. It has narrow (110) terraces, between close-packed steps. In rev-vdW-DF2's tests of this slab with Cl, CO and an adatom, a finer k-mesh than the energies' moved an energy of adsorption by up to 0.02 eV (0.9%), a wider cell (where the site was the same) by 0.010 eV (0.5%), and more held layers by 0.007 eV (0.4%), where the percentages are of those energies' mean size.", "method": "Plane-wave PAW DFT in our DFT code. rev-vdW-DF2 made the structures and vibrations, from starts that learned potentials proposed, and r²SCAN+rVV10, optB88-vdW and RPBE are single points on those structures. optB88-vdW is close kin to rev-vdW-DF2, so their agreement shows little, and RPBE has no dispersion, so it binds large fragments too weakly. A star marks what is adsorbed. Each fragment is alone in its cell on a clean face, where a film that grows is crowded and rough. Energies are electronic, with no zero-point energy unless they say so. The slab is Mo66, with its lowest 30 atoms held, in a cell of 1.11 nm² by 22.5 Å, with a dipole correction. Its k-mesh is 2×2 shifted for structures and 3×3 for energies, which are extrapolated from a Gaussian smearing of 0.2 eV. Each energy had a search for lower electronic states. rev-vdW-DF2's also tested for a magnet, and the other methods have spin only where it found one. Wavenumbers are with the slab held still, so by the reduced mass the stretch of a bond to one of its atoms is too low, by up to about half where that atom is much the lighter. Reactants and products are each at their lowest found, and apart, from runs that aren't among those timed here. Atoms count as bonded within 1.22 times the sum of their covalent radii plus 0.1 Å, and hollows of different stacking aren't told apart.", "search": "The learned potential PET-MAD began 18 scans and 40 guesses with the bonds half made, and refined the lowest, which it also tried at 24 other places. Another learned potential climbed from 32 copies of the lowest tops. DFT tried 4 of the lowest paths, and a lower one may exist. Moves between sites and conformers are taken to be faster than the step. One calculator jumped between all these structures, which is the likely cause of any warning on its trajectory's energy.", "known_errors": ["Against 15 barriers of small molecules on Ru, Rh, Ir and NiAl, derived from measurements (three are those of functionals that match molecular beams, one of them RPBE), the mean absolute error was 0.41 eV (46% of the mean size) in rev-vdW-DF2, 0.50 (55%) in r²SCAN+rVV10, 0.35 (39%) in optB88-vdW and 0.16 (18%) in RPBE. On average rev-vdW-DF2 put the 7 from the gas 0.56 eV (77%) too low, the 5 splittings on the surface 0.29 eV (31%) too low and the 3 recombinations 0.28 eV (22%) too high. In rev-vdW-DF2, 29 differences between them of over 0.2 eV (0.87 on average) were 58% off, and 86% had the right sign. So rev-vdW-DF2 missed our pass mark (0.2 eV and 25%, with differences under 50% off and 85% right in sign). RPBE met it. Trends between faces are barely tested. No measured case had a halogen, a precursor or a large ligand, or was on Mo or a silicide.", "A random 162 steps were searched again on PET-MAD alone, about three times as hard and from another seed. In rev-vdW-DF2 its top was over 0.1 eV lower (about 14% of a typical barrier) in 24, and that much higher in 11. Only 10 of the lower ones were converged saddles that lead to the products, and those were at most 0.5 eV lower.", "As a test of the program alone, VASP made r²SCAN+rVV10 single points on the same structures for 1099 steps of smaller fragments without spin. Its barriers differed from our DFT code's by a mean 0.004 eV (0.6% of their mean size), and by at most 0.03."], "outcome": "The top is a saddle that was converged on DFT's forces, with a negative curvature along its mode. DFT relaxations from its two sides gave the structures before and after it. Those could stop at 0.05 eV/Å, so either may be a shelf and no true minimum.", "top_above_the_reactants_eV": {"rev-vdW-DF2": 1.13, "r²SCAN+rVV10": 1.26, "optB88-vdW": 1.2, "RPBE": 1.29, "range": "0.16 eV, 13% of their mean size (0.13 eV without RPBE)"}, "reaction_energy_eV": {"rev-vdW-DF2": -0.79, "r²SCAN+rVV10": -0.88, "optB88-vdW": -0.79, "RPBE": -0.81, "range": "0.09 eV, 11% of their mean size (0.09 eV without RPBE)", "signs": "agree"}, "rates": {"about": "By transition-state theory, at kT/h over the highest in free energy of the top and the two sides, with no tunnelling, diffusion or count of equivalent paths. Where two fragments meet, a constant is per site, and is to be multiplied by both coverages. The adsorbate's atoms vibrate harmonically on a rigid slab, with imaginary modes and those under 50 cm⁻¹ raised to that, which understates the entropy of what is loosely bound.", "°C": [200, 300, 400], "forward": {"rev-vdW-DF2_zero_point_change_to_the_top_eV": -0.22, "rev-vdW-DF2_prefactor_over_the_top_at_300_°C_per_s": "8.5e+12", "log10_rate_constant_per_s": {"rev-vdW-DF2": [3.1, 4.9, 6.2], "r²SCAN+rVV10": [1.7, 3.7, 5.1], "optB88-vdW": [2.3, 4.2, 5.6], "RPBE": [1.4, 3.5, 4.9], "range": [1.7, 1.4, 1.3], "range_without_RPBE": [1.4, 1.2, 1.1]}}, "backward": {"rev-vdW-DF2_zero_point_change_to_the_top_eV": -0.08, "rev-vdW-DF2_prefactor_over_the_top_at_300_°C_per_s": "1.2e+13", "log10_rate_constant_per_s": {"rev-vdW-DF2": [-6.5, -3.1, -0.6], "r²SCAN+rVV10": [-8.9, -5.0, -2.3], "optB88-vdW": [-7.3, -3.7, -1.2], "RPBE": [-8.4, -4.6, -1.9], "range": [2.4, 1.9, 1.7], "range_without_RPBE": [2.4, 1.9, 1.7]}}}, "in_rev-vdW-DF2": {"apart": {"CHNH*": "C to 3 Mo; N to 3 Mo", "HCN*": "C to 3 Mo; N to 3 Mo", "H*": "H to 2 Mo"}, "along_the_path": {"before": {"eV_against_the_top_on_the_structures_mesh": -0.84, "parting_N3–H4_Å": 1.03, "bonded": "C to 4 Mo; N to 3 Mo"}, "top": {"eV_against_the_top_on_the_structures_mesh": 0.0, "parting_N3–H4_Å": 1.31, "bonded": "C to 4 Mo; N to 3 Mo; H to 1 Mo"}, "after": {"eV_against_the_top_on_the_structures_mesh": -1.55, "parting_N3–H4_Å": 3.4, "bonded": "C to 4 Mo; N to 3 Mo; H to 3 Mo"}}, "at_the_top": {"bonds_to_the_slab_Å": {"C1–Mo(s)": [2.24, 2.29, 2.38, 2.68], "N3–Mo(s)": [2.19, 2.21, 2.22], "H4–Mo(s)": [1.97]}, "own_bonds_Å": {"C1–H2": 1.11, "C1–N3": 1.45, "N3–H4": 1.31}, "bader_charge_e": -1.34, "bader_charges_e": {"C1": -0.29, "H2": 0.04, "N3": -1.15, "H4": 0.06}, "work_function_eV": {"clean": 4.45, "with_it": 4.43}, "d_band_centre_of_the_bonded_atoms_when_clean_eV": -0.19, "largest_move_of_a_slab_atom_Å": 0.13, "wavenumbers_cm-1": "1255i 214 326 349 402 446 602 776 898 1113 1151 2896", "structure_Å": "C1 0.00 0.00 0.56; H2 0.50 -0.11 1.54; N3 -1.37 0.44 0.63; H4 -1.38 1.72 0.33; Mo(s) -1.43 0.98 -1.49; Mo(s) 0.64 -0.92 -1.43; Mo(s) 1.46 1.44 -0.64; Mo(s) -1.36 -1.69 -0.01; Mo(s) -3.49 0.16 0.05"}}, "run_times": ["a search for a fragment's poses with the learned potential PET-MAD (70 atoms): 158 s on 16 vCPUs (Intel Xeon).", "a search for a step's saddles with the learned potential PET-MAD (70 atoms): 394 s on 16 vCPUs (AMD EPYC).", "rev-vdW-DF2 search for a saddle and its ends in our DFT code, with the learned potential PET-MAD choosing the steps, 2 runs (70 atoms): 844 to 1,409 s each on 16 vCPUs (AMD EPYC, Intel Xeon).", "rev-vdW-DF2 relaxation of a slab in our DFT code (66 atoms): 29 s on 16 vCPUs (AMD EPYC).", "rev-vdW-DF2 single point on a slab in our DFT code, with a search for lower electronic states, 3 runs (66 to 70 atoms): 15 to 339 s each on 16 vCPUs (AMD EPYC).", "r²SCAN+rVV10 single point on a slab in our DFT code, with a search for lower electronic states, 2 runs (66 to 70 atoms): 109 to 227 s each on 16 vCPUs (AMD EPYC, Intel Xeon).", "optB88-vdW single point on a slab in our DFT code, with a search for lower electronic states, 2 runs (66 to 70 atoms): 31 to 61 s each on 16 vCPUs (AMD EPYC).", "RPBE single point on a slab in our DFT code, with a search for lower electronic states, 2 runs (66 to 70 atoms): 29 to 48 s each on 16 vCPUs (AMD EPYC).", "searches for saddles and their ends with a learned potential, and not DFT (70 atoms): 19 s on one shared H100.", "rev-vdW-DF2 force constants of an adsorbate by finite differences in our DFT code (70 atoms): 265 s on 16 vCPUs (AMD EPYC)."]}